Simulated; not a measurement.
{"formula": "C14H10Au2CuN6", "space_group": "P2_1/c", "property": "effective masses", "method": {"name": "r²SCAN+rVV10 without spin–orbit coupling or phonons, as the bare bands' conductivity masses, averaged over each edge's carriers at 300 K", "program": "The DFT code and BoltzTraP2 26.3.1"}, "notes": ["A carrier's mass is the harmonic mean over directions.", "The distance to the next band is the least at one k-point, among the states within 0.1 eV of the edge.", "A density-of-states mass is that of one band with both spins which would hold as many carriers.", "Spin–orbit coupling splits a degenerate valence top, and can make the holes' density-of-states mass lighter.", "The moments are held in their order, which a real crystal may have lost at 300 K. Another order, even of nearly the same energy, can halve or double a heavy mass.", "Values are capped at 50 mₑ. A heavier mass is only rough, and the interpolation's noise can make it far too light.", "Coordinates of k are in the reciprocal axes of the conventional cell.", "The remaining notes are on the crystal's structure and ground state.", "Without a U, the gap in r²SCAN+rVV10 of a compound with moments on an open d shell can be several times too narrow.", "r²SCAN+rVV10 can choose the wrong magnetic order, or give one to a crystal that really has none."], "caution": "Some of these results are doubtful; see the notes after them.", "values": {"electron_mass_mₑ": "over 50", "electron_masses_by_direction_mₑ": {"at 10° from c": "over 50", "at 10° from the normal to the bc plane": "over 50", "along b": "over 50"}, "electron_mass_within_layers_mₑ": "over 50", "electron_density_of_states_mass_mₑ": 13, "effective_density_of_conduction_states_at_300_K_per_cm3": 1.2e+21, "conduction_bottom_at": "Γ", "distance_to_the_next_conduction_band_of_its_spin_eV": 0.0, "distance_to_the_conduction_bottom_of_the_other_spin_eV": 1.32, "hole_mass_mₑ": "over 50", "hole_masses_by_direction_mₑ": {"at 17° from a": 32, "at 17° from the normal to the ab plane": "over 50", "along b": "over 50"}, "hole_mass_within_layers_mₑ": "over 50", "hole_density_of_states_mass_mₑ": 17, "effective_density_of_valence_states_at_300_K_per_cm3": 1.7e+21, "valence_top_at": "zone-boundary point k = (0.5, 0, −0.5)", "distance_to_the_next_valence_band_of_its_spin_eV": 0.0, "distance_to_the_valence_top_of_the_other_spin_eV": 0.01}, "structure": {"cell": {"a": 7.236, "b": 13.611, "c": 8.166, "beta": 91.22}, "sites": [["Cu", "2a", 0, 0, 0], ["Au", "4e", 0.4533, 0.2511, 0.2337], ["C", "4e", 0.1153, 0.0869, 0.6923], ["C", "4e", 0.1864, 0.0914, 0.5361], ["C", "4e", 0.195, 0.5767, 0.2178], ["C", "4e", 0.27, 0.5775, 0.0634], ["C", "4e", 0.2649, 0.0078, 0.4701], ["C", "4e", 0.2679, 0.1629, 0.1312], ["C", "4e", 0.3564, 0.6652, 0.6595], ["N", "4e", 0.1185, 0.0042, 0.7805], ["N", "4e", 0.1584, 0.1097, 0.0755], ["N", "4e", 0.2406, 0.6184, 0.5972], ["H", "4e", 0.0508, 0.1499, 0.7487], ["H", "4e", 0.1773, 0.1594, 0.4676], ["H", "4e", 0.1939, 0.6415, 0.2948], ["H", "4e", 0.3288, 0.6448, 0.0163], ["H", "4e", 0.3189, 0.0083, 0.3474]], "relaxed_in": "r²SCAN+rVV10", "starting_structure": "a measured one from the Crystallography Open Database"}, "ground_state": {"method": "r²SCAN+rVV10", "program": "dft", "energy_above_hull_meV_per_atom": 299, "magnetic_order": "ferromagnetic", "kind_of_order_is_decided_in_this_method": false}, "notes_on_the_results": {"notes": ["Electrons, whose edge lies at Γ: 53 mₑ at 10° from c, 98 at 10° from the normal to the bc plane and 470 along b, with a harmonic mean of 96. Within the layers the mass runs from 90 mₑ at 19° from [101] to 470 along b, with a harmonic mean of 150. Their density-of-states mass, that of one band with both spins which would hold as many carriers as all their valleys do, is 13.3 mₑ. At the edge's own wavevector, the next band of its spin lies 0.01 eV higher. Among the states within 0.1 eV of the edge, that vertical distance falls to zero. The other spin's edge lies about 1.32 eV higher.", "Holes, whose edge lies at the zone-boundary point k = (0.5, 0, −0.5): 32.4 mₑ at 17° from a, 61 at 17° from the normal to the ab plane and 110 along b, with a harmonic mean of 53. Within the layers the mass runs from 43.3 mₑ at 19° from [101] to 110 along b, with a harmonic mean of 62, or 46.4 with the heavier counted as 50. Their density-of-states mass, that of one band with both spins which would hold as many carriers as all their valleys do, is 16.7 mₑ. Two bands of one spin meet at the edge, to within 5 meV. The other spin's edge lies about 0.01 eV lower.", "HSE06 puts the valence top at Γ, so the holes' masses may differ from these.", "The gap of these bands, 2.00 eV, is well under HSE06's, 3.96, but HSE06 can overstate the gaps of such compounds, so either may be the nearer.", "The remaining notes are on the crystal's structure and ground state.", "Its volume ends 6% smaller than in the measured structure from which it began. The calculation leaves out thermal and zero-point expansion.", "The magnetic order is undecided, since the lowest states are too close to rank with confidence. The spins lie 7.2 Å or more apart and hardly couple, so they would be paramagnetic at all but the lowest temperatures."], "on_the_method": {"known_error": "We have no test on magnets or on bands as narrow as its electrons' and holes', whose masses depend strongly on the functional, and whose real carriers often hop as small polarons."}}, "run_times": {"this_property": ["r²SCAN+rVV10 single point with band energies, 7 runs (66 atoms, 48 k-points, spin-polarised): from 51 s (bands at 1 k-point) to 3.9 min (bands at 160 k-points) on 16 vCPUs (AMD EPYC), summing to 19 min.", "BoltzTraP2, band interpolation and Boltzmann transport (66 atoms, 9 bands, 52 irreducible k-points): 2 s on 4 vCPUs (Intel Xeon).", "Together these used 5.1 vCPU-hours."]}}